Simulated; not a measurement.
{"fragment": "Ni(CH2CHCH)", "formula": "NiC3H4", "face": "NiSi₂(111)", "about": "Part of a network of reactions for the thermal atomic layer deposition of NiSi2 on itself. The slab was cut from the crystal at rev-vdW-DF2's lattice (a = 5.437 Å), and is 10.9 Å thick, with its lowest 50% of atoms held and Si outermost. In rev-vdW-DF2 it had the lowest surface energy of 18 endings of 9 low-index faces that aren't polar, each in its smallest cell, at chemical potentials midway between those of the film's equilibria with its two neighbouring solids. In rev-vdW-DF2's tests of this slab with Cl, CO and an adatom, a finer k-mesh than the energies' moved an energy of adsorption by up to 0.02 eV (2.5%), a wider cell (where the site was the same) by 0.009 eV (1.1%), and more held layers by 0.01 eV (1.2%), where the percentages are of those energies' mean size.", "method": "Plane-wave PAW DFT. rev-vdW-DF2 made the structures and vibrations, from starts that learned potentials proposed, and r²SCAN+rVV10, optB88-vdW and RPBE are single points on those structures. optB88-vdW is close kin to rev-vdW-DF2, so their agreement shows little, and RPBE has no dispersion, so it binds large fragments too weakly. A star marks what is adsorbed. Each fragment is alone in its cell on a clean face, where a film that grows is crowded and rough. Energies are electronic, with no zero-point energy unless they say so. The slab is Ni36Si72, with its lowest 54 atoms held, in a cell of 1.15 nm² by 27.5 Å, with a dipole correction. Its k-mesh is 2×2 shifted for structures and 3×3 shifted for energies, which are extrapolated from a Gaussian smearing of 0.2 eV. Each energy had a search for lower electronic states. rev-vdW-DF2's also tested for a magnet, and the other methods have spin only where it found one. Free molecules and solids were relaxed in rev-vdW-DF2 too, in cells and meshes of their own, and each method has one cutoff for them and the slab. Atoms count as bonded within 1.22 times the sum of their covalent radii plus 0.1 Å, and hollows of different stacking aren't told apart. Wavenumbers are with the slab held still, so by the reduced mass the stretch of a bond to one of its atoms is too low, by up to about half where that atom is much the lighter.", "search": "The learned potential PET-MAD relaxed 112 starts, which were made by docking it at random sites. It then tried 64 changes to the lowest. Another learned potential relaxed 144 more starts. DFT relaxed 3 of the proposed structures.", "known_errors": ["Against 9 binding energies of H, O and small molecules on Ru, Rh and Ir, derived from measurements, the mean absolute error was 0.33 eV (29% of the mean size) in rev-vdW-DF2, 0.49 (43%) in r²SCAN+rVV10, 0.33 (29%) in optB88-vdW and 0.29 (25%) in RPBE. In rev-vdW-DF2, all of them were too strong. RPBE's error is mostly that of NH₃ and two alkanes, which it binds too weakly or not at all. In rev-vdW-DF2, 7 differences between them of over 0.2 eV (0.61 on average) were 25% off, and 100% had the right sign. So rev-vdW-DF2 missed our pass mark (0.2 eV and 25%, with differences under 50% off and 85% right in sign). Trends between faces are barely tested. No measured case had a halogen, a precursor or a large ligand, or was on Mo or a compound.", "In all 26 whole reactions that were checked against tabulated enthalpies (of metal halides, carbonyls and RuO₄), all four methods put the way from the gaseous precursor to the film too far uphill, by a mean 1.6 to 1.9 eV a molecule (47% to 57% of the mean size). Their spread doesn't show this error, and how it's shared among the steps is unknown.", "A random 75 early fragments were searched again, about three times as hard and from another seed. In rev-vdW-DF2 that found a state over 0.1 eV lower (3% of a mean formation energy) in 6 of them, by at most 0.8 eV. The larger ones among them had had about 50 to 65 starts on PET-MAD, where later ones have 112."], "first_starts_that_became_something_else_on_PET-MAD": {"Ni* + CH2CHCH*": 17}, "formation_energy_eV": {"reaction": "Ni(solid) + 3 CH4(g) → Ni(CH2CHCH)* + 4 H2(g)", "rev-vdW-DF2": 2.81, "r²SCAN+rVV10": 3.08, "optB88-vdW": 2.82, "RPBE": 3.63, "range": "0.82 eV, 27% of their mean size (0.27 eV without RPBE)", "signs": "agree"}, "in_rev-vdW-DF2": {"bonded": "Ni to 2 Ni and 4 Si; C to 1 Si (×2)", "bonds_to_the_slab_Å": {"Ni1–Si(s)": [2.19, 2.22, 2.35, 2.43], "Ni1–Ni(s)": [2.5, 2.52], "C2–Si(s)": [1.9], "C6–Si(s)": [1.94]}, "own_bonds_Å": {"Ni1–C2": 2.04, "C2–H3": 1.1, "Ni1–C4": 2.08, "C2–C4": 1.41, "C4–H5": 1.1, "C4–C6": 1.52, "C6–H7": 1.1, "C6–H8": 1.1}, "bader_charge_e": -1.52, "bader_charges_e": {"Ni1": -0.19, "C2": -0.78, "H3": 0.04, "C4": -0.1, "H5": 0.03, "C6": -0.58, "H7": 0.02, "H8": 0.03}, "work_function_eV": {"clean": 4.74, "with_it": 4.4}, "d_band_centre_of_the_bonded_atoms_when_clean_eV": -2.67, "largest_move_of_a_slab_atom_Å": 0.27, "poses_and_their_eV_above_it_on_the_structures_mesh": [["Ni to 2 Ni and 4 Si; C to 1 Si (×2)", 0.0], ["Ni to 3 Ni and 4 Si; C to 1 Si", 0.15], ["Ni to 3 Ni and 4 Si; C to 1 Ni and 1 Si; C to 1 Si", 0.5]], "structure_Å": "Ni1 0.00 0.00 0.61; C2 -1.49 0.42 1.94; H3 -1.30 1.31 2.56; C4 -0.80 -0.73 2.39; H5 -0.19 -0.56 3.29; C6 -0.90 -2.21 2.02; H7 -0.27 -2.80 2.70; H8 -1.93 -2.60 2.05; Si(s) -0.22 -0.14 -1.59; Ni(s) 1.72 -1.27 -0.69; Ni(s) -0.17 2.10 -0.77; Si(s) -0.27 -2.38 0.19; Si(s) -2.16 0.84 0.22; Si(s) 1.86 1.04 0.08"}, "run_times": ["a search for a fragment's poses with the learned potential PET-MAD (116 atoms): 750 s on 16 vCPUs (AMD EPYC).", "relaxations with a learned potential, and not DFT (116 atoms): 20 s on one shared H100.", "rev-vdW-DF2 relaxation of a slab, 4 runs (108 to 116 atoms): 33 to 248 s each on 16 vCPUs (AMD EPYC).", "rev-vdW-DF2 single point on a slab, with a search for lower electronic states, 3 runs (108 to 116 atoms): 26 to 386 s each on 16 vCPUs (AMD EPYC).", "r²SCAN+rVV10 single point on a slab, with a search for lower electronic states, 2 runs (108 to 116 atoms): 128 to 273 s each on 16 vCPUs (AMD EPYC).", "optB88-vdW single point on a slab, with a search for lower electronic states, 2 runs (108 to 116 atoms): 47 to 77 s each on 16 vCPUs (AMD EPYC).", "RPBE single point on a slab, with a search for lower electronic states, 2 runs (108 to 116 atoms): 45 to 54 s each on 16 vCPUs (AMD EPYC).", "rev-vdW-DF2 force constants of an adsorbate by finite differences in the DFT code, 2 runs (116 atoms): 434 to 554 s each on 16 vCPUs (AMD EPYC)."]}